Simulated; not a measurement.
{"formula": "WS2", "space_group": "P6_3/mmc", "property": "point defect", "of": {"defect": "interstitial Zn"}, "method": {"name": "r²SCAN+rVV10 supercell at one k-point, searched from several starting structures in PBEsol, corrected for its size, and set against HSE06's band edges, with the energies of the states that are stable or nearly so from a larger supercell of 114 atoms", "program": "VASP 6.6.1, with our DFT code for the band edges and the permittivity, and pydefect 0.10.1 for the correction", "known_error": "This sort of defect wasn't checked systematically, but donors' levels deeper than 0.1 eV were 0.4 eV from measured ones on average, and anion vacancies' 0.6 eV; formation energies were 0.5 eV off for Schottky and Frenkel pairs, nearly all in halides, and a like calculation of neutral oxygen vacancies was 0.8 eV off; those tests had no larger supercell."}, "notes": ["Charges from +2 to 0 were calculated, in a supercell of 54 atoms whose images lie 9.5 Å apart. There, at one mean-value k-point, away from Γ, VASP relaxed eight defect structures with PBEsol, and then, with r²SCAN+rVV10, the best at each charge that the defect held. A relaxation stops, often at its first step in the second functional, once it is predicted to gain under 4 meV more in the first or 8 meV in the second, and that gain is counted. One that runs out of steps may have up to 50 meV left. The size correction (after Kumagai and Oba) uses a static permittivity of 5.4 to 13.3 by axis.", "Each charge's spin was chosen at a k-point that splits degenerate levels, and in PBEsol unless another came close there, so a higher one may be the true one. Only its likeliest places were calculated, so a lower one may have been missed. Only the nearest neighbours are listed, so longer bonds may be left out.", "The remaining notes are on the crystal's structure and ground state.", "The gap in r²SCAN+rVV10 is typically 20 to 30% too narrow, by our tests."], "caution": "Some of these results are doubtful; see the notes after them.", "structure": {"cell": {"a": 3.17, "c": 12.492}, "sites": [["W", "2c", "1/3", "2/3", 0.25], ["S", "4f", "1/3", "2/3", 0.6249]], "relaxed_in": "r²SCAN+rVV10", "starting_structure": "a measured one from the Crystallography Open Database"}, "values": {"host_band_gap_eV": 1.58, "stable_charges": [2, 1, 0], "further_charges_may_be_stable": true, "transition_levels": [{"charges": "+2/+1", "above_valence_band_eV": 0.5, "below_conduction_band_eV": 1.08}, {"charges": "+1/0", "above_valence_band_eV": 0.86, "below_conduction_band_eV": 0.71}], "formation_energy_with_fermi_level_at_valence_band_top_eV": {"+2": 1.27, "+1": 1.77, "0": 2.63}, "formation_energy_with_fermi_level_in_mid_gap_eV": 2.56, "growth_for_these_energies": {"favours_the_defect": "most", "chemical_potentials_from_elements_at_0_K_eV": {"Zn": -0.57}, "in_equilibrium_with": ["elemental W", "solid ZnS from the Materials Project"]}, "unpaired_electrons": {"+2": 0, "+1": 1, "0": 0}, "capture_of_a_carrier": {"charge_before": 0, "captures": "hole", "zero_phonon_line_eV": 0.86, "relaxation_energy_eV": 0.03, "mean_phonon_energy_meV": null, "huang_rhys_factor": null, "classical_barrier_to_nonradiative_capture_eV": null, "emission_peak_if_radiative_eV": 0.83, "emission_width_at_300_K_eV": 0.09}}, "ground_state": {"method": "r²SCAN+rVV10", "program": "our DFT code", "energy_above_hull_meV_per_atom": 0, "magnetic_order": "none"}, "notes_on_the_results": {"notes": ["Aligned by the mean electrostatic potential, HSE06's valence-band top lies 0.23 eV below r²SCAN+rVV10's, and its conduction-band bottom 0.20 eV above r²SCAN+rVV10's, whose gap is 1.15 eV with the supercell's settings. These values leave out spin–orbit coupling, which narrows the ground state's gap by 0.05 eV. Unless it is said below, a deep level stays put while those edges move, so its depth changes by that edge's shift.", "With r²SCAN+rVV10, VASP also relaxed the states that are stable or nearly so in a larger supercell, of 114 atoms whose images lie 13.8 Å apart, and corrected them likewise. That changed their energies by +0.29 eV at +2, +0.03 eV at +1 and −0.07 eV at 0. The results include those changes, while the structures, the relaxation that follows a capture and any other state's energy are the first cell's. Counting from the valence-band top, the first cell alone gave (+2/+1) at 0.75 eV; (+1/0) at 0.97 eV. A still larger cell might move (+2/+1) and (+1/0) by up to as much again, either way.", "At a charge of +2, it has 6 S at 2.45 Å. At a charge of +1, with one unpaired electron and 76% of the atoms' spin on one Zn and six W, it has 6 S at 2.47 Å. At a charge of 0, it has 6 S at 2.46 to 2.49 Å.", "From its element at 0 K, whatever else that would form, it costs 0.57 eV less.", "At a charge of 0 the defect can capture a hole from the valence-band top, which frees 0.86 eV. The atoms then move, by 0.9 amu^½ Å in mass-weighted distance, and give 0.03 eV to phonons, so the emission peaks at 0.83 eV. They relax too little within the cell for the phonons' energy to be told from noise, but by a classical estimate the band is 0.09 eV wide at half its height at 300 K. As it came, that energy is 24 meV, for a Huang–Rhys factor of 1.2, which is only for information. The two states' parabolas cross 5.8 eV up, which is the classical barrier to capture without light. Any error in HSE06's gap passes into these energies. With so little relaxation the barrier can't be told from noise either. In our tests in GaN, this method's emission peaks were 0.15 to 0.9 eV too low.", "No run was made at a negative charge, since the search stops where PBEsol shows no level of the defect's own for more electrons, so such a state isn't ruled out.", "The functionals r²SCAN+rVV10, HSE06 and DD-RSH-CAM agree that this defect can turn positive (a donor level), and that it is stable at a charge of +2, +1 and 0. A level counts here however deep it is, and needn't dope the crystal. Further charges may be stable in each. Of the levels that can be compared, (+1/0) differs most: r²SCAN+rVV10, HSE06 and DD-RSH-CAM put it 54%, 61% and 62% of the way up their gaps, and differ by 8% of the gap. These results aren't independent: each hybrid starts from r²SCAN+rVV10's structures and spins and tries no other charge, and r²SCAN+rVV10 takes HSE06's band edges.", "Across a series of dopants between the atoms in this crystal, r²SCAN+rVV10, HSE06 and DD-RSH-CAM only partly agree on the trend of the levels that all three give as values. Among 6 dopants, 10 pairs of those levels have the same charges and lie at least 5% of the gap apart in some functional, and all three put 7 of these pairs in the same order. That leaves out any level that one of them doesn't settle, on which they may agree less. On whether a dopant can turn positive, negative, both or neither anywhere in the gap, they agree for 10 of the 11 whose stable charges all three give."]}, "run_times": {"this_property": ["Our DFT code, r²SCAN single point, 2 runs (6 atoms): 5 s (98 k-points) and 5 s (432 k-points) on 4 vCPUs (AMD EPYC).", "Our DFT code, r²SCAN single point with band energies, 4 runs (6 atoms): from 4 s (98 k-points, bands at 7 k-points) to 5 s (98 k-points, bands at 21 k-points) on 4 vCPUs (AMD EPYC), summing to 18 s.", "Our DFT code, HSE06 single point with band energies (6 atoms, 243 k-points, bands at 4 k-points): 33 s on 16 vCPUs (AMD EPYC).", "Our DFT code, r²SCAN DFPT Γ-point phonons, permittivity and Born charges with their ground state (6 atoms, 243 k-points, further k-points of its own for the field's response): 18 s on 16 vCPUs (AMD EPYC).", "pydefect, finite-size charge corrections, 11 runs: 2 to 3 s each on 4 vCPUs (AMD EPYC), summing to 26 s.", "Its runs, timed or not, include those on the perfect crystal, and any on an element, but not those behind its hull of competing phases."]}}